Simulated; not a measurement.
{"material": "amorphous SiO₂/largely crystalline HfO₂ with an oxide layer of 75% Gd and 25% Ba", "family": "dipole layers between amorphous silica and largely crystalline hafnia", "design": {"dopant": "Ba", "codopant": "Gd", "share": 75}, "added_cations_1e14_per_cm2": {"Ba": 1.81, "Gd": 5.44}, "method": "Learned potentials made this structure. NEP89 quenched the two films, and PET-MAD relaxed them, and then, with every mass set to 25 u, melted the middle of the stack at 5000 K, held it at 3200 K for 4.5 ps, cooled it to 1400 K in 9 ps and then to 100 K, and relaxed it. r²SCAN in VASP at 420 eV (PAW, Γ point, dipole correction) then relaxed it for up to 12 steps, towards 0.12 eV/Å. Atoms tagged 0 stayed where the potentials put them, and those tagged 2 moved as one body. A threshold shift is the vacuum step of a blank, which is the same stack with a layer of HfO₂, less this stack's. The learned potential is poor for open 4f shells, so it melted Y in place of Gd, and only the DFT relaxation tells the two apart. There Gd is trivalent, with its 4f electrons held in the core, so their levels are left out of the gap. Our DFT code has no PAW file of Eu, Gd or Yb with 4f in the core, so VASP calculated these cells. The undoped ones are our DFT code's.", "check_against_measurements": "This method missed its check: for six elements, differences between mean shifts were 0.32 V off, where 0.25 was allowed and predicting no change gives 0.44. That supports a large change's direction, and not its size. The other quantities are unchecked. No measured shift was compared for Ba. Measured with Gd alone, in other stacks: about −0.35 V from a cap of unknown dose, though +0.11 V without the gate's silicon overlayer (Caraveo-Frescas et al., Applied Physics Letters, 2012).", "limits": "There is no silicon channel, gate metal or fixed charge, and the layer was put at the interface by hand. The potentials have no explicit long-range electrostatics. PET-MAD's energies favour large dipoles more than r²SCAN's do, so it probably exaggerates differences between layers. The slab's free faces can set its gap. The melt's height is fixed by an assumed volume for each oxide, which the added thickness mostly repeats.", "note": "This is one small glass. Its step scatters from glass to glass by 0.6 to 1.2 V, depending on the layer, so only the mean of many is a prediction. A state's shares are of its weight inside VASP's PAW spheres, and another division would give other shares.", "zero_of_the_shifts": "The blank only adds HfO₂ to HfO₂, which should shift nothing, yet its vacuum step lies 0.26 ± 0.05 V from that of the stack with no layer, for an unknown cause. So the zero of these shifts is unsure by about that much, and those from the blank were mostly more negative than the measured ones.", "threshold_shift_of_all_cells_V": {"mean": -0.857, "standard_error": 0.074, "cells": 128, "mean_from_the_stack_with_no_layer": -0.592}, "r2SCAN": {"vacuum_step_hafnia_less_silica_eV": 0.502, "slab_gap_eV": 3.739, "highest_filled_state_shares": {"Si": 0.0, "O": 0.92, "Hf": 0.03, "Gd": 0.03, "Ba": 0.01}, "lowest_empty_state_shares": {"Si": 0.28, "O": 0.46, "Hf": 0.0, "Gd": 0.26, "Ba": 0.0}, "threshold_shift_V": -2.414, "largest_force_left_eV_per_angstrom": 0.144, "dopants": {"Ba": {"effective_coordination_number": 6.32, "oxygen_bond_angstrom": 2.767, "share_of_its_oxygens_on_Si": 0.46, "share_of_its_oxygens_on_Hf": 0.54}, "Gd": {"effective_coordination_number": 5.02, "oxygen_bond_angstrom": 2.286, "share_of_its_oxygens_on_Si": 0.57, "share_of_its_oxygens_on_Hf": 0.52}}, "Si_O_Si_bridges": 41, "oxygens_on_one_Si": 14, "O_O_bonds": 0}, "structure_from_the_learned_potentials": {"cell_angstrom": [10.5, 10.5, 30.0], "elements": "Si Si O O O O Si Si O Si Si Si O O Si O O O O O Si Si Si O Si Si O O Si Si O Si O O O O O Si Si O O O O O O O O O O O Si O Si O O O Si O O O Si O O O O O O O O Si Si O O O O O O O O Hf Hf O Hf Hf O O Hf O O Hf Hf O O O Hf O O O O O O O Hf O O Hf Hf Hf Hf O O Hf Hf O O O Hf Hf O O O O O O Hf O O Hf Hf O O O O Hf O O Hf O O O Hf O Hf O Gd Gd O Gd O O Gd O O O O Ba Gd O O Ba O O Gd", "tags": "0101000101110111110101010110000011101111000110111011010110100001100110101222221122222221122112121212111111122221122122211121221212122111112211111111111111111111111", "positions_angstrom": [[0.085, 1.847, 6.564], [0.978, 8.034, 9.517], [5.733, 1.923, 9.227], [1.752, 2.791, 11.109], [9.48, 2.924, 5.933], [9.494, 8.159, 6.504], [8.336, 3.964, 6.56], [10.26, 8.306, 11.985], [6.788, 7.422, 6.275], [3.201, 3.254, 11.656], [6.862, 1.874, 10.427], [4.354, 1.49, 13.841], [6.843, 3.628, 5.986], [0.081, 6.839, 12.497], [3.427, 9.784, 15.707], [3.316, 4.528, 12.555], [6.143, 8.659, 12.127], [10.443, 6.783, 9.483], [8.656, 5.58, 6.456], [3.647, 7.734, 12.217], [0.212, 9.227, 6.856], [0.294, 3.203, 11.633], [4.4, 2.756, 8.832], [9.897, 0.67, 14.875], [8.275, 7.118, 6.936], [8.891, 6.958, 9.96], [0.966, 8.743, 10.974], [4.267, 8.167, 5.493], [3.259, 9.254, 6.243], [3.869, 7.798, 8.612], [1.657, 8.867, 6.132], [5.261, 3.991, 6.246], [2.486, 1.344, 18.558], [10.156, 2.002, 12.538], [10.134, 9.2, 13.299], [4.216, 2.88, 5.621], [3.22, 0.749, 14.805], [9.084, 9.801, 14.379], [5.05, 7.611, 11.514], [3.968, 3.541, 10.17], [1.594, 2.156, 6.015], [10.28, 0.24, 6.368], [2.362, 7.375, 9.039], [4.908, 7.817, 9.859], [5.369, 0.235, 13.602], [8.092, 7.309, 8.556], [8.292, 1.651, 9.674], [5.219, 2.741, 14.446], [6.748, 3.274, 11.268], [3.715, 9.208, 7.814], [9.818, 2.151, 14.125], [6.569, 0.573, 11.282], [5.203, 6.975, 6.172], [8.335, 2.758, 14.346], [8.313, 3.641, 8.141], [7.835, 10.292, 13.448], [6.482, 10.157, 12.588], [0.012, 2.103, 8.166], [0.426, 4.435, 12.627], [4.516, 6.73, 7.612], [3.172, 1.799, 6.292], [5.078, 5.465, 5.547], [3.427, 1.845, 7.903], [8.185, 5.664, 10.522], [9.947, 3.518, 10.287], [3.462, 0.288, 5.736], [4.916, 3.97, 7.859], [8.533, 9.071, 15.662], [3.797, 1.92, 12.378], [9.313, 2.744, 9.034], [0.115, 5.684, 13.616], [0.502, 9.185, 8.474], [0.357, 2.718, 20.182], [4.277, 4.294, 22.694], [1.8, 2.539, 24.452], [4.609, 6.044, 24.506], [9.859, 2.537, 24.506], [1.8, 6.042, 24.453], [5.397, 4.44, 18.673], [9.34, 6.207, 19.007], [3.166, 9.541, 22.979], [7.049, 9.543, 24.45], [5.754, 7.79, 24.08], [0.503, 4.286, 24.082], [4.277, 0.792, 22.695], [1.749, 7.792, 22.493], [0.502, 7.788, 24.08], [4.678, 2.347, 17.164], [8.067, 2.522, 20.864], [0.505, 0.787, 24.082], [8.417, 9.54, 22.979], [5.631, 9.548, 20.382], [1.985, 9.78, 16.541], [9.529, 0.788, 22.694], [4.11, 6.118, 19.032], [6.999, 7.788, 22.493], [1.288, 6.067, 14.68], [1.8, 9.539, 24.452], [2.864, 2.494, 20.876], [7.051, 6.043, 24.453], [2.779, 4.29, 18.875], [2.763, 9.596, 20.789], [6.753, 4.351, 20.317], [8.165, 9.533, 20.868], [8.33, 4.281, 18.924], [1.608, 0.74, 20.3], [1.607, 4.308, 20.468], [3.166, 6.043, 22.979], [5.752, 0.79, 24.081], [4.608, 9.54, 24.506], [7.047, 2.539, 24.451], [4.017, 2.66, 18.959], [9.376, 9.498, 19.242], [9.86, 6.038, 24.504], [1.749, 4.29, 22.496], [10.054, 5.638, 17.203], [8.416, 2.537, 22.98], [8.416, 6.038, 22.979], [4.606, 2.544, 24.507], [7.924, 0.687, 18.839], [0.024, 0.622, 18.67], [8.1, 7.855, 18.821], [9.527, 4.286, 22.695], [5.551, 5.993, 20.675], [3.166, 2.543, 22.979], [6.999, 0.79, 22.495], [0.367, 5.9, 20.253], [5.751, 4.292, 24.082], [9.203, 4.237, 16.057], [6.997, 4.292, 22.496], [8.094, 6.045, 20.765], [1.749, 0.793, 22.494], [9.528, 7.789, 22.692], [6.591, 7.768, 20.294], [9.525, 2.55, 17.184], [2.866, 6.086, 20.846], [6.682, 0.65, 20.487], [2.681, 7.576, 18.723], [4.278, 7.792, 22.692], [9.859, 9.538, 24.506], [9.195, 2.365, 19.139], [0.298, 9.571, 20.644], [1.578, 7.896, 20.333], [5.61, 2.346, 20.175], [6.274, 5.032, 10.028], [5.054, 4.322, 16.356], [5.378, 5.647, 14.535], [6.821, 4.335, 13.622], [3.662, 5.964, 16.903], [9.159, 5.405, 14.297], [1.835, 7.331, 16.715], [7.233, 4.398, 16.048], [5.535, 7.427, 18.604], [8.917, 8.203, 11.032], [4.879, 9.903, 16.376], [6.256, 7.735, 16.209], [1.038, 1.261, 16.757], [0.317, 3.015, 15.074], [5.691, 6.113, 11.692], [6.786, 1.122, 16.205], [0.13, 7.946, 18.687], [3.31, 8.238, 15.128], [3.406, 6.331, 13.782]]}, "structure_after_r2SCAN": {"cell_angstrom": [10.5, 10.5, 30.0], "elements": "Si Si O O O O Si Si O Si Si Si O O Si O O O O O Si Si Si O Si Si O O Si Si O Si O O O O O Si Si O O O O O O O O O O O Si O Si O O O Si O O O Si O O O O O O O O Si Si O O O O O O O O Hf Hf O Hf Hf O O Hf O O Hf Hf O O O Hf O O O O O O O Hf O O Hf Hf Hf Hf O O Hf Hf O O O Hf Hf O O O O O O Hf O O Hf Hf O O O O Hf O O Hf O O O Hf O Hf O Gd Gd O Gd O O Gd O O O O Ba Gd O O Ba O O Gd", "tags": "0101000101110111110101010110000011101111000110111011010110100001100110101222221122222221122112121212111111122221122122211121221212122111112211111111111111111111111", "positions_angstrom": [[0.085, 1.847, 6.564], [0.971, 8.028, 9.528], [5.733, 1.923, 9.227], [1.649, 2.708, 11.165], [9.48, 2.924, 5.933], [9.494, 8.159, 6.504], [8.336, 3.964, 6.56], [10.174, 8.269, 11.995], [6.788, 7.422, 6.275], [3.135, 3.158, 11.601], [6.864, 1.817, 10.418], [4.177, 1.361, 13.692], [6.843, 3.628, 5.986], [-0.176, 6.736, 12.409], [3.066, 9.751, 15.54], [3.305, 4.383, 12.562], [6.01, 8.578, 12.134], [10.429, 6.784, 9.458], [8.656, 5.58, 6.456], [3.525, 7.575, 12.127], [0.212, 9.227, 6.856], [0.193, 3.152, 11.666], [4.4, 2.756, 8.832], [9.664, 0.616, 14.833], [8.275, 7.118, 6.936], [8.884, 6.968, 9.955], [0.924, 8.679, 11.017], [4.267, 8.167, 5.493], [3.259, 9.254, 6.243], [3.869, 7.798, 8.612], [1.657, 8.867, 6.132], [5.261, 3.991, 6.246], [1.937, 1.215, 18.558], [9.962, 1.97, 12.52], [10.076, 9.077, 13.371], [4.216, 2.88, 5.621], [2.97, 0.58, 14.482], [8.959, 9.681, 14.4], [4.97, 7.493, 11.516], [3.865, 3.52, 10.128], [1.594, 2.156, 6.015], [10.28, 0.24, 6.368], [2.362, 7.375, 9.039], [4.897, 7.748, 9.862], [5.328, 0.208, 13.553], [8.092, 7.309, 8.556], [8.292, 1.629, 9.65], [4.893, 2.644, 14.403], [6.722, 3.22, 11.243], [3.715, 9.208, 7.814], [9.506, 2.089, 14.085], [6.574, 0.483, 11.233], [5.203, 6.975, 6.172], [7.998, 2.636, 14.248], [8.313, 3.641, 8.141], [7.759, 10.103, 13.395], [6.411, 10.073, 12.543], [0.012, 2.103, 8.166], [0.331, 4.376, 12.67], [4.516, 6.73, 7.612], [3.172, 1.799, 6.292], [5.078, 5.465, 5.547], [3.427, 1.845, 7.903], [8.185, 5.671, 10.514], [9.912, 3.525, 10.292], [3.462, 0.288, 5.736], [4.916, 3.97, 7.859], [8.422, 8.952, 15.693], [3.802, 1.785, 12.167], [9.313, 2.744, 9.034], [-0.225, 5.609, 13.571], [0.502, 9.185, 8.474], [-0.263, 2.672, 20.057], [3.576, 4.218, 22.584], [1.099, 2.463, 24.342], [3.908, 5.968, 24.396], [9.158, 2.461, 24.396], [1.099, 5.965, 24.342], [4.803, 4.346, 18.594], [8.721, 6.139, 18.929], [2.465, 9.465, 22.869], [6.348, 9.466, 24.34], [5.053, 7.714, 23.97], [-0.198, 4.21, 23.971], [3.576, 0.716, 22.585], [1.048, 7.716, 22.383], [-0.199, 7.712, 23.97], [4.013, 2.266, 17.072], [7.431, 2.432, 20.764], [-0.196, 0.711, 23.971], [7.716, 9.464, 22.868], [5.006, 9.472, 20.218], [1.632, 9.814, 16.377], [8.828, 0.712, 22.584], [3.502, 6.04, 18.948], [6.298, 7.711, 22.383], [0.862, 6.051, 14.689], [1.099, 9.463, 24.342], [2.217, 2.446, 20.786], [6.35, 5.967, 24.343], [2.182, 4.213, 18.778], [2.109, 9.51, 20.703], [6.127, 4.285, 20.232], [7.511, 9.454, 20.762], [7.711, 4.203, 18.874], [0.97, 0.643, 20.243], [0.991, 4.237, 20.367], [2.464, 5.967, 22.869], [5.051, 0.714, 23.971], [3.907, 9.464, 24.395], [6.346, 2.463, 24.34], [3.407, 2.585, 18.888], [8.765, 9.424, 19.163], [9.159, 5.962, 24.393], [1.048, 4.214, 22.386], [9.434, 5.547, 17.147], [7.715, 2.461, 22.87], [7.715, 5.962, 22.868], [3.905, 2.468, 24.397], [7.329, 0.614, 18.74], [-0.566, 0.543, 18.61], [7.488, 7.792, 18.709], [8.826, 4.21, 22.585], [4.912, 5.925, 20.57], [2.465, 2.466, 22.868], [6.298, 0.714, 22.384], [-0.264, 5.807, 20.15], [5.05, 4.216, 23.972], [8.743, 4.137, 15.962], [6.296, 4.216, 22.386], [7.444, 5.991, 20.658], [1.048, 0.716, 22.384], [8.826, 7.713, 22.581], [5.968, 7.702, 20.185], [8.939, 2.482, 17.112], [2.219, 5.998, 20.748], [6.058, 0.56, 20.375], [2.102, 7.509, 18.67], [3.577, 7.716, 22.582], [9.158, 9.462, 24.395], [8.576, 2.302, 19.064], [-0.346, 9.485, 20.573], [0.941, 7.807, 20.241], [4.988, 2.257, 20.085], [6.297, 4.991, 9.975], [4.548, 4.247, 16.294], [5.001, 5.683, 14.527], [6.406, 4.3, 13.559], [3.119, 5.908, 16.814], [8.794, 5.28, 14.158], [1.363, 7.358, 16.598], [6.78, 4.256, 15.922], [4.945, 7.318, 18.489], [8.872, 8.257, 10.976], [4.511, 9.861, 16.236], [5.878, 7.709, 16.185], [0.571, 1.221, 16.768], [-0.07, 2.992, 15.084], [5.662, 6.014, 11.69], [6.399, 1.119, 16.173], [-0.484, 7.867, 18.638], [2.916, 8.198, 15.005], [3.03, 6.271, 13.751]]}, "run_times": ["melt and quench of 2 cells with the learned potential PET-MAD, 64 runs (163 atoms): 2,073 to 5,103 s each on 4 vCPUs (AMD EPYC, Intel Xeon).", "r²SCAN relaxation in VASP, 128 runs (163 atoms): 1,079 to 4,768 s each on 16 vCPUs (AMD EPYC, Intel Xeon).", "HSE06 single point in VASP, 4 runs (163 atoms): 1,829 to 2,457 s each on 16 vCPUs (AMD EPYC, Intel Xeon)."]}